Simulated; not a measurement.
{"formula": "GdCuSn", "space_group": "P6_3mc", "property": "Mössbauer parameters", "of": {"nucleus": "155Gd"}, "method": {"name": "r²SCAN", "program": "dft", "known_error": "In our tests its isomer shifts missed 17 measured ones by 0.02 mm/s on average, of a range of 0.7."}, "notes": ["The parameters are for atoms at rest. Velocities are for the γ ray of 86.5 keV. The coupling is eQVzz, for the ground level's tabulated quadrupole moment Q of +1270 mb (Stone, IAEA, INDC(NDS)-0833, 2021).", "The isomer shift is against a source in SmPd₃, from the density at the nucleus by a straight line that is fitted to the measured shifts of 17 sites. Thirteen of those sites are in closely related silicides, and none is in an oxide. In our tests on three metals, Vzz was 0.4 to 1.6 times the measured one.", "Spin–orbit coupling is left out, which can move the gradients at and beside Gd and Sn. In our tests it moved some heavy elements' by next to nothing, and Bi's in Bi₂Se₃ by over half.", "The gradients are those of the magnetic state, whose order, uneven filling of the orbitals or slight distortion can give a site a gradient or an asymmetry that the structure's symmetry forbids.", "The remaining notes are on the crystal's structure and ground state.", "A real form can lie above another if it is made at high pressure or temperature. DFT can also misrank two forms, as r²SCAN puts rutile above anatase, and hcp Co above bcc.", "r²SCAN can choose the wrong magnetic order in a metal."], "structure": {"cell": {"a": 4.539, "c": 7.38}, "sites": [["Gd", "2a", 0, 0, 0], ["Cu", "2b", "1/3", "2/3", 0.1818], ["Sn", "2b", "1/3", "2/3", 0.7688]], "relaxed_in": "r²SCAN", "starting_structure": "a calculated one from the Materials Project"}, "values": {"sites": {"Gd": {"isomer_shift_mm_per_s": 0.48, "quadrupole_coupling_mm_per_s": -1.33, "Vzz_1e21_V_per_m2": -3.01, "asymmetry": 0.0, "Vzz_axis": "along c"}}}, "ground_state": {"method": "r²SCAN", "program": "dft", "energy_above_hull_meV_per_atom": 6, "magnetic_order": "antiferromagnetic"}, "notes_on_the_results": {"notes": ["No hyperfine field is given, since in our tests at Eu and Gd its contact part was 3 to 8 times the whole measured field.", "The remaining notes are on the crystal's structure and ground state.", "The crystal lies 6 meV per atom above another structure of this formula, one built by analogy with a form of GdAuSn, in space group F-43m."]}, "run_times": {"this_property": ["r²SCAN single point with electric field gradients, 2 runs (12 atoms, spin-polarised): 66 s (320 k-points) and 87 s (672 k-points) on 16 vCPUs (AMD EPYC)."]}}